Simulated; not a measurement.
{"formula": "LuN", "space_group": "Fm-3m", "property": "relaxed structure and ground state", "method": {"name": "MS2", "program": "VASP 6.6.1", "in_general": "The crystal is relaxed with density functional theory in VASP, a plane-wave PAW code, using MS2, a meta-GGA functional, with spin. DFT starts from a learned potential's guess (PET-MAD or PET-OMat) where that lies near the starting structure, and from the starting structure too where the guess goes far. A few collinear magnetic orders are tried wherever a moment survives, and the relaxation keeps the starting symmetry unless such an order lowers it. All this is at 0 K, for perfectly ordered crystals, without zero-point energy, spin–orbit coupling, a Hubbard U or long-range dispersion forces. VASP gives the energies, forces and stresses, and our own optimiser moves the atoms and the cell, with the stress corrected for the finite cutoff. In our tests, runs on one structure settled in states up to 0.17 eV per atom apart, and volumes were up to 8% too small."}, "structure": {"cell": {"a": 4.733}, "sites": [["Lu", "4a", 0, 0, 0], ["N", "4b", 0.5, 0.5, 0.5]], "relaxed_in": "MS2", "starting_structure": "a measured one from the Crystallography Open Database", "before_relaxation": {"space_group": "Fm-3m", "cell": {"a": 4.766}, "sites": [["Lu", "4a", 0, 0, 0], ["N", "4b", 0.5, 0.5, 0.5]]}}, "values": {"volume_Å3_per_atom": 13.25, "density_g_per_cm3": 11.84, "formation_energy_eV_per_atom": -1.85, "band_gap_eV": 0.0, "magnetic_order": "none"}, "measured": ["Measured at an unlisted temperature: a = 4.766 Å (Wyckoff, Crystal Structures, volume 1, 1963; COD 9008670). The relaxed volume is 2.1% smaller."], "notes_on_the_results": {"notes": ["Relaxed LuN: space group Fm-3m, 2 atoms in the primitive cell, 13.25 Å³ per atom, 11.84 g/cm³", "Neighbours: Lu has 6 N at 2.37 Å and 12 Lu at 3.35 Å [LuN₆ octahedron]. N has 6 Lu at 2.37 Å.", "Formation energy: −1.850 eV per atom, from hcp Lu (space group P6_3/mmc) and N₂ molecules.", "Magnetism: no moments. No lower state came from starting with parallel spins.", "Band gap (MS2): none, as the valence and conduction bands overlap, by at least 0.05 eV. The density of states at the Fermi level, averaged over about 0.1 eV, is under 0.02 per eV per atom."]}, "run_times": {"this_calculation": ["VASP, MS2 single point, 3 runs (2 atoms, light settings): from 39 s (6×6×6 k-mesh, spin-polarised) to 57 s (11×11×11 k-mesh, spin-polarised) on 4 vCPUs (AMD EPYC), summing to 2.5 min.", "The learned potential PET-OMat, finite-difference Hessian to precondition DFT's relaxation, 2 runs (2 atoms): 8 to 14 s each on 4 vCPUs.", "VASP, MS2 relaxation, 2 runs (2 atoms, 3 steps): 2.5 min (12×12×12 k-mesh) and 5.5 min (16×16×16 k-mesh) on 4 vCPUs (AMD EPYC).", "VASP, MS2 single point with band energies (2 atoms, 12×12×12 k-mesh, bands at 534 k-points): 4.0 min on 4 vCPUs (AMD EPYC).", "Together these used 60 vCPU-minutes."]}}